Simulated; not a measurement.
{"formula": "TiS3", "space_group": "P2_1/m", "property": "surface energy and band edges", "of": {"face": "(0 0 1)", "termination": "2 S, with Ti at 1.50 Å beneath it as cut"}, "method": {"name": "r²SCAN+rVV10 on a slab, with HSE06 for the band edges that are marked so", "program": "dft", "known_error": "In our tests on ten faces, ionisation energies were on average 0.4 eV off in HSE06 and 0.8 in r²SCAN, and up to 1.1 and 1.7 too low (MgO), and seven faces' affinities 0.3 and 0.4 eV off on average, and up to 0.9 and 1.2; the surface energy is untested."}, "notes": ["Layers, chains or molecules can stay where the learned potential left them, with forces under the limit, so the outer atoms' moves are unsure.", "The cut breaks no bond between nearest neighbours.", "The slab is bare and stoichiometric. A learned potential (PET-OMat) chose its cut and starting positions, from which r²SCAN+rVV10 relaxed it, with its middle held. A reconstruction may have been missed."], "caution": "The crystal's structure or ground state is in some doubt; see the notes after the results.", "values": {"surface_energy_J_per_m2": 0.18, "cleavage_energy_meV_per_A2": 22.6, "ionisation_energy_eV": 5.6, "electron_affinity_eV": 5.11, "ionisation_energy_hse06_eV": 5.83, "electron_affinity_hse06_eV": 4.74, "gap_at_face_eV": 0.48, "tensile_surface_stress_averaged_over_directions_N_per_m": 0.0, "outer_atoms_move_out_from_slab_middle_A": {"S": 0.01}}, "structure": {"cell": {"a": 4.996, "b": 3.402, "c": 8.818, "beta": 97.44}, "sites": [["Ti", "2e", 0.2155, 0.25, 0.3476], ["S", "2e", 0.0293, 0.25, 0.822], ["S", "2e", 0.6227, 0.25, 0.8254], ["S", "2e", 0.7381, 0.25, 0.4498]], "relaxed_in": "r²SCAN+rVV10", "starting_structure": "a measured one from the Crystallography Open Database", "slab": {"atoms": 24, "thickness_A": 26.2, "surface_cell": {"a": 3.4, "b": 5.0, "gamma": 90.0}}}, "ground_state": {"method": "r²SCAN+rVV10", "program": "dft", "energy_above_hull_meV_per_atom": 0, "magnetic_order": "none"}, "notes_on_the_results": {"notes": ["The remaining notes are on the crystal's structure and ground state.", "Learned potentials relaxed some other structures of this formula and put them higher, and DFT didn't calculate them, so one may still be lower.", "In r²SCAN+rVV10, a gap as narrow as this crystal's is often half the real one, or less."]}, "run_times": {"this_property": ["The learned potential PET-OMat, first guess at the structure, which DFT may not use (8 atoms): 9 s on 4 vCPUs (Intel Xeon).", "The learned potential PET-OMat, screening and relaxations of candidate slabs, 3 runs (at most 128 atoms): from 49 s (1 face) to 2.7 min (13 faces) on 16 vCPUs, summing to 4.7 min.", "r²SCAN+rVV10 relaxation in a fixed cell, 8 runs (cell with vacuum): from 18 s (16 atoms, 35 k-points, 3 steps) to 2.5 min (24 atoms, 21 k-points, 5 steps) on 16 vCPUs, summing to 11 min.", "r²SCAN+rVV10 single point, 8 runs (cell with vacuum): from 9 s (16 atoms, 54 k-points) to 38 s (40 atoms, 36 k-points) on 16 vCPUs (AMD EPYC), summing to 3.1 min.", "r²SCAN+rVV10 single point, 7 runs: from 13 s (8 atoms, 216 k-points) to 65 s (24 atoms, 10 k-points, cell with vacuum) on 4 vCPUs, summing to 4.3 min.", "r²SCAN+rVV10 single point with band energies, 4 runs (cell with vacuum): from 34 s (24 atoms, 54 k-points, bands at 37 k-points) to 1.7 min (40 atoms, 27 k-points, bands at 23 k-points) on 16 vCPUs (AMD EPYC), summing to 4.0 min.", "r²SCAN+rVV10 single point with band energies, 2 runs (8 atoms, bands at 1 k-point): 9 s (120 k-points) and 11 s (150 k-points) on 4 vCPUs (AMD EPYC).", "HSE06 single point with band energies (8 atoms, 120 k-points, bands at 2 k-points): 42 s on 16 vCPUs (AMD EPYC).", "HSE06 single point, 4 runs (cell with vacuum): from 87 s (16 atoms, 20 k-points) to 5.9 min (24 atoms, 10 k-points) on 16 vCPUs, summing to 12 min.", "Together these used 9.9 vCPU-hours.", "These runs were for 4 cuts of its faces together."]}}